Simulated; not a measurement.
{"formula": "YOF", "space_group": "R-3m", "property": "core-level binding energy in X-ray photoemission", "of": {"line": "O 1s"}, "method": {"name": "HSE06 without the valence electrons' spin–orbit coupling, with a core electron taken out of one atom in a supercell of 72 atoms, and the valence electrons relaxed (ΔSCF)", "program": "dft", "known_error": "In our tests without moments, this calculation in HSE06 missed 25 measured lines of B to Ti by 0.45 eV on average, mostly on the low side."}, "notes": ["The hole leaves the supercell charged. The DFT code adds 0.65 eV for its periodic images, with the electrons' permittivity of 3.1 to 3.3 that it gives in r²SCAN.", "Counted from the valence band's top, an energy tells as much of that top as of the atom's charge, and a spectrum that is counted from the Fermi level would lie higher.", "The energies are the calculation's own, with no measured line to set their scale. In the supercell, the DFT code's search for a lower state of the electrons was off. Satellites, vibrations and surfaces are left out.", "The remaining notes are on the crystal's structure and ground state.", "The gap in r²SCAN is typically 20 to 30% too narrow, by our tests."], "values": {"binding_energy_from_the_valence_band_top_eV": 525.89, "counted_from": "the valence band's top"}, "structure": {"cell": {"a": 3.797, "c": 18.905}, "sites": [["Y", "6c", 0, 0, 0.2415], ["O", "6c", 0, 0, 0.1213], ["F", "6c", 0, 0, 0.3696]], "relaxed_in": "r²SCAN", "starting_structure": "a measured one from the Crystallography Open Database"}, "ground_state": {"method": "r²SCAN", "program": "dft", "energy_above_hull_meV_per_atom": 0, "magnetic_order": "none"}, "notes_on_the_results": {"notes": ["The same calculation in plain r²SCAN gives 527.33 eV. Part of that difference is the core's own, and alike in all of the element's crystals."]}, "run_times": {"this_property": ["HSE06 single point (6 atoms, 96 k-points): 14 s on 16 vCPUs (AMD EPYC).", "r²SCAN DFPT permittivity and Born charges with their ground state (6 atoms, 108 k-points, 108-point k-mesh for the density and further k-points of its own for the field's response): 10 s on 4 vCPUs (AMD EPYC).", "pydefect, image-charge correction: 2 s on 4 vCPUs (AMD EPYC).", "HSE06 ΔSCF core-level binding energy from a ground state and a spin-polarised core-hole run (72 atoms, 8 k-points): 41 min on 32 vCPUs (AMD EPYC).", "r²SCAN single point (6 atoms, 96 k-points): 9 s on 4 vCPUs (AMD EPYC).", "r²SCAN ΔSCF core-level binding energy from a ground state and a spin-polarised core-hole run (72 atoms, 8 k-points): 83 s on 16 vCPUs (AMD EPYC).", "Together these used 22 vCPU-hours."]}}